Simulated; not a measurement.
{"formula": "CaYCuSe2S", "space_group": "Cmcm", "property": "band gap", "method": {"name": "HSE06, without phonons or spin–orbit coupling, but for the values that name the coupling", "program": "dft", "known_error": "In our tests on 80 compounds of Cu or Ag, HSE06 missed the measured gap by 0.35 eV on average, and was usually too narrow."}, "notes": ["Coordinates of k are in the reciprocal axes of the conventional cell."], "structure": {"cell": {"a": 3.955, "b": 12.994, "c": 10.314}, "sites": [["Ca", "4c", 0, 0.2578, 0.25], ["Y", "4a", 0, 0, 0], ["Cu", "4c", 0, 0.5211, 0.25], ["Se", "8f", 0, 0.3546, 0.5721], ["S", "4c", 0, 0.92, 0.25]], "relaxed_in": "r²SCAN", "starting_structure": "a calculated one from the Open Quantum Materials Database"}, "values": {"band_gap_eV": 1.86, "gap_type": "indirect", "valence_top_at": "Γ", "conduction_bottom_at": "zone-boundary point k = (0, 1, 0)", "least_direct_gap_eV": 2.29, "least_direct_gap_at": "zone-boundary point k = (0, 1, 0)", "band_gap_with_spin_orbit_eV": 1.83}, "ground_state": {"method": "r²SCAN", "program": "dft", "energy_above_hull_meV_per_atom": 1, "band_gap_eV": 1.33, "magnetic_order": "none"}, "notes_on_the_results": {"notes": ["The gap with spin–orbit coupling is HSE06's, less the 0.03 eV that the coupling takes from the gap in r²SCAN on this structure."]}, "run_times": {"this_property": ["HSE06 single point with band energies (12 atoms, 81 k-points, bands at 4 k-points): 58 s on 16 vCPUs (AMD EPYC).", "r²SCAN+SOC single point with band energies (12 atoms, 48 k-points, with a search for the band edges over many further k-points): 18 s on 16 vCPUs (AMD EPYC).", "Together these used 20 vCPU-minutes.", "Of these, the runs added for a study of the band edges with spin–orbit coupling (methods run: r²SCAN+SOC) used 4.8 vCPU-minutes.", "A calculation may also rest on runs that weren't added for it."]}}